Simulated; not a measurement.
{"formula": "RuP2", "space_group": "Pnnm", "property": "relaxed structure and ground state", "method": {"name": "PBE+D3", "program": "dft", "in_general": "The crystal is relaxed with density functional theory in a plane-wave PAW code, using PBE+D3, with spin. That is PBE, a GGA functional, with the D3(BJ) correction for dispersion forces. DFT starts from a learned potential's guess (PET-MAD or PET-OMat) where that lies near the starting structure, and from the starting structure too where the guess goes far. A few collinear magnetic orders are tried wherever a moment survives, and the relaxation keeps the starting symmetry unless such an order lowers it. All this is at 0 K, for perfectly ordered crystals, without zero-point energy, spin–orbit coupling or a Hubbard U."}, "structure": {"cell": {"a": 5.101, "b": 5.871, "c": 2.861}, "sites": [["Ru", "2a", 0, 0, 0], ["P", "4g", 0.1615, 0.3724, 0]], "relaxed_in": "PBE+D3", "starting_structure": "a measured one from the Crystallography Open Database", "before_relaxation": {"space_group": "Pnnm", "cell": {"a": 5.117, "b": 5.892, "c": 2.871}, "sites": [["Ru", "2a", 0, 0, 0], ["P", "4g", 0.1617, 0.3727, 0]]}}, "values": {"volume_Å3_per_atom": 14.28, "density_g_per_cm3": 6.32, "formation_energy_eV_per_atom": -0.705, "band_gap_eV": 0.46, "least_direct_gap_eV": 0.99, "magnetic_order": "none"}, "measured": ["Measured at an unlisted temperature: a = 5.117 Å, b = 5.892 Å and c = 2.871 Å (Acta Chemica Scandinavica A 31, 253, 1977; COD 9009913). The relaxed volume is 1.0% smaller. In the measured cell, the relaxed fractional coordinates put every atom within 0.01 Å of its measured place."], "notes_on_the_results": {"notes": ["Relaxed RuP₂: space group Pnnm, 6 atoms in the primitive cell, 14.28 Å³ per atom, 6.32 g/cm³", "Neighbours: Ru has 6 P (2 at 2.34 and 4 at 2.36 Å) and 2 Ru at 2.86 Å [RuP₆ octahedron, angles 74 to 106°]. P has 1 P at 2.23 Å and 3 Ru (1 at 2.34 and 2 at 2.36 Å).", "Formation energy: −0.705 eV per atom, from hcp Ru (space group P6_3/mmc) and black P (space group Cmce; measured enthalpies start from red P or else from white P, which lies higher).", "Magnetism: no moments survive from a start with parallel spins.", "Band gap (PBE+D3): 0.46 eV, indirect, from the zone-boundary point k = (0, 0.5, 0.5) to a point near k = (0, 0, 0.22). The least direct gap is 0.99 eV, at a point near k = (0, 0.26, 0.24). Here k is in the reciprocal axes of the conventional cell."]}, "run_times": {"this_calculation": ["PBE+D3 single point, 3 runs (6 atoms): from 5 s (108 k-points, spin-polarised) to 7 s (480 k-points) on 4 vCPUs (Intel Xeon), summing to 17 s.", "PBE+D3 relaxation (6 atoms, 216 k-points, 7 steps): 9 s on 4 vCPUs (Intel Xeon).", "PBE+D3 single point with band energies, 2 runs (6 atoms, 270 k-points): 8 s (bands at 37 k-points) and 10 s (bands at 258 k-points) on 4 vCPUs (Intel Xeon).", "s-dftd3, D3 dispersion energies at several volumes (6 atoms): 1 s on 4 vCPUs (AMD EPYC).", "Together these used 3.0 vCPU-minutes."]}}